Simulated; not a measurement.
{"formula": "Tl3BiPa2O9", "space_group": "P-3m1", "property": "relaxed structure and formation energy", "method": {"name": "r²SCAN", "program": "dft", "known_error": "On compounds of Pa to Cm in our tests, with or without rVV10, it missed over 50 measured formation enthalpies by 0.07 to 0.08 eV per atom and 147 volumes by 2.2% on average. Its competing phases and elements may have used any of our builds. Put on one zero, their energies agreed within 0.13 meV per atom in nine of ten, but about one magnetic run in fifty ended in another state."}, "notes": ["A learned potential took the relaxation's first steps, and DFT finished it. No distortion of lower symmetry was looked for, except any that an order of spins or orbitals brings, so the crystal may be unstable against one.", "The values with spin–orbit coupling rest on a further run, with no atom moved. All the others leave it out. With Pa to Cm we haven't tested the coupling's effect on the formation energy against measurement, and it can differ much between functionals and between programs.", "The hull is built from a list of measured and predicted phases of these elements, in the same method. Most of those were relaxed by a learned potential and then loosely by DFT, which in a few left the potential's cell as it was.", "In our tests the cohesive energies of Th to Cm missed by up to 1 eV per atom.", "Without spin–orbit coupling, which lowers free atoms of Tl, Pb, Bi and Po, the cohesive energy is too high.", "A label such as Tl1 counts that element's sites, in the structure's order.", "Our list of phases has no other structure of this formula, so none was compared.", "Few compounds of Pa have been made, so a missing competing phase is likelier than usual.", "Protactinium has no stable isotope, so this crystal is radioactive.", "Where empty 5f levels set the gap, that in r²SCAN can be far narrower than a hybrid functional's, and we haven't tested it against measurement."], "structure": {"cell": {"a": 6.11, "c": 7.49}, "sites": [["Tl", "1a", 0, 0, 0], ["Tl", "2d", "1/3", "2/3", 0.3361], ["Bi", "1b", 0, 0, 0.5], ["Pa", "2d", "1/3", "2/3", 0.8282], ["O", "3e", 0.5, 0, 0], ["O", "6i", 0.164, 0.836, 0.6637]], "relaxed_in": "r²SCAN", "before_relaxation": {"source": "a calculated one from the Alexandria database", "space_group": "P-3m1", "cell": {"a": 6.174, "c": 7.568}, "sites": [["Tl", "1a", 0, 0, 0], ["Tl", "2d", "1/3", "2/3", 0.3363], ["Bi", "1b", 0, 0, 0.5], ["Pa", "2d", "1/3", "2/3", 0.8298], ["O", "3e", 0.5, 0, 0], ["O", "6i", 0.1658, 0.8342, 0.6662]]}}, "values": {"formation_energy_eV_per_atom": -2.258, "energy_above_hull_meV_per_atom": 63, "cohesive_energy_eV_per_atom": 5.38, "band_gap_eV": 1.46, "gap_is_direct": true, "least_direct_gap_eV": 1.46, "density_g_per_cm3": 9.79, "volume_Å3_per_atom": 16.14, "magnetic_order": "none", "formation_energy_with_spin_orbit_eV_per_atom": -2.205, "band_gap_with_spin_orbit_eV": 1.47, "least_direct_gap_with_spin_orbit_eV": 1.47, "dimensions_of_bonding": 3, "is_polar": false, "nearest_neighbours_Å": {"Bi–O": 2.12, "Pa–O": 2.17, "Tl–O": 3.04}, "neighbours": {"Tl1": "12 O (6 at 3.05 and 6 at 3.06 Å) [TlO₁₂ cuboctahedron]", "Tl2": "12 O (3 at 3.04, 6 at 3.06 and 3 at 3.07 Å) [TlO₁₂ cuboctahedron]", "Bi": "6 O at 2.12 Å [BiO₆ octahedron]", "Pa": "6 O (3 at 2.17 and 3 at 2.18 Å) [PaO₆ octahedron]", "O1": "2 Pa at 2.18 Å (180° apart) and 4 Tl (2 at 3.05 and 2 at 3.07 Å)", "O2": "1 Bi at 2.12 Å, 1 Pa at 2.17 Å and 4 Tl (1 at 3.04 and 3 at 3.06 Å)"}, "shortest_distances_of_other_pairs_Å": {"Tl–Pa": 3.69, "Tl–Bi": 3.74}, "lowest_mixture_of_other_formulas": [{"formula": "BiPaO4", "space_group": "R-3m", "share_of_atoms": 0.4, "formation_energy_eV_per_atom": -2.845, "structure_is_from": "our own calculations"}, {"formula": "TlPaO3", "space_group": "Pm-3m", "share_of_atoms": 0.333, "formation_energy_eV_per_atom": -2.948, "structure_is_from": "the Materials Project"}, {"formula": "Tl4O3", "space_group": "P2_1/m", "share_of_atoms": 0.156, "formation_energy_eV_per_atom": -0.727, "structure_is_from": "the Materials Project"}, {"formula": "Tl2O3", "space_group": "Ia-3", "share_of_atoms": 0.111, "formation_energy_eV_per_atom": -0.783, "structure_is_from": "the Materials Project"}], "energy_above_that_mixture_meV_per_atom": 63}, "notes_on_the_results": {"notes": ["Through its 12 O, Tl1 shares faces with 6 Tl, 2 Bi and 6 Pa, and corners with 12 Tl. Through its 12 O, Tl2 shares faces with 6 Tl, 3 Bi and 5 Pa, and corners with 12 Tl. Through its 6 O, Bi shares faces with 8 Tl, and corners with 6 Pa. Through its 6 O, Pa shares faces with 8 Tl, and corners with 3 Bi and 3 Pa (Pa–O–Pa 180°).", "The formation energy is relative to hcp Tl, rhombohedral Bi, tetragonal Pa and O₂ molecules.", "No moments survive from a start with parallel spins.", "The band gap is direct, at L."]}, "run_times": {"relaxation_and_ground_state": ["The learned potential PET-MAD, first guess at the structure, which DFT may not use (15 atoms): 12 s on 4 vCPUs (AMD EPYC).", "r²SCAN single point, 3 runs (15 atoms): from 9 s (36 k-points) to 17 s (144 k-points) on 4 vCPUs (Intel Xeon), summing to 39 s.", "r²SCAN relaxation (15 atoms, 36 k-points, 6 steps): 15 s on 4 vCPUs (Intel Xeon).", "r²SCAN single point with band energies, 2 runs (15 atoms, 36 k-points): 10 s (bands at 10 k-points) and 15 s (bands at 38 k-points) on 4 vCPUs (Intel Xeon).", "r²SCAN+SOC single point with band energies (15 atoms, 36 k-points, bands at 10 k-points): 6 s on 16 vCPUs (AMD EPYC).", "Together these used 7.7 vCPU-minutes."]}}